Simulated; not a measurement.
{"formula": "Th2NBr3", "space_group": "C2/m", "property": "magnetic ground state among collinear orders", "method": {"name": "r²SCAN+rVV10", "program": "dft", "known_error": "On insulators without a U in our tests, it told rightly whether a magnet has a net moment or is an antiferromagnet in 124 of 135, missed measured ordered moments by 0.4 μB on average, and gave an order to 9 of 22 that really have none. Its competing phases and elements may have used any of our builds. Put on one zero, their energies agreed within 0.13 meV per atom in nine of ten, but about one magnetic run in fifty ended in another state."}, "notes": ["The moments are spins alone, and a site's is that within a sphere whose radius is about 0.4 of its atom's shortest bond.", "A label such as Th2 counts that element's sites, in the structure's order.", "The values leave out spin–orbit coupling."], "caution": "Some of these results are doubtful; see the notes after them.", "values": {"magnetic_order": "antiferromagnetic", "kind_of_order_is_decided_in_this_method": true, "net_moment_μB_per_formula_unit": 0.0, "site_moments_μB": {"Th2": [0.12, -0.12]}, "list_of_orders": [{"order": "the ground state's order", "energy_meV_per_magnetic_atom": -58}, {"order": "parallel spins", "energy_meV_per_magnetic_atom": 0}, {"order": "no moments", "energy_meV_per_magnetic_atom": 8.1}]}, "structure": {"cell": {"a": 16.978, "b": 4.063, "c": 10.924, "beta": 119.65}, "sites": [["Th", "4i", 0.0855, 0, 0.448], ["Th", "4i", 0.3766, 0, 0.2338], ["N", "4i", 0.074, 0, 0.6533], ["Br", "4i", 0.164, 0, 0.0095], ["Br", "4i", 0.257, 0, 0.3722], ["Br", "4i", 0.4558, 0, 0.7954]], "relaxed_in": "r²SCAN+rVV10", "starting_structure": "a calculated one from the Alexandria database"}, "ground_state": {"method": "r²SCAN+rVV10", "program": "dft", "energy_above_hull_meV_per_atom": 62}, "notes_on_the_results": {"notes": ["By their coarse meshes of k-points, the list's energies can be several meV off.", "Spins are parallel out to 4.06 Å, and opposed in all of the Th2–Th2 pairs at 5.19 Å and in all at 5.22 Å. The spins form alternating (001) layers, 4.4 to 5.1 Å apart.", "This is the lowest state found from seven collinear starts. The list's distances and energies, per magnetic atom, are from rougher runs with fewer k-points, on the structure relaxed from parallel spins. With the two compared states relaxed and with the full k-points, this state lies 59 meV per magnetic atom below parallel spins. Most of the moment lies outside the spheres of the atoms that count as magnetic, so these energies aren't couplings between those atoms' spins. In the list, the states at 0 and +8.1 are metals. The atoms that count as magnetic here are half of the Th.", "Where a spin is spread over several atoms, as here, the gap in r²SCAN+rVV10 was typically about half of HSE06's in our tests."]}}